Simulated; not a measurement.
{"formula": "BaCa2SnI8", "space_group": "P2/m", "property": "relaxed structure and formation energy", "method": {"name": "r²SCAN+rVV10", "program": "our DFT code"}, "notes": ["A learned potential took the relaxation's first steps, and DFT finished it. No distortion of lower symmetry was looked for, except any that an order of spins or orbitals brings, so the crystal may be unstable against one.", "The values with spin–orbit coupling rest on a further run, with no atom moved. All the others leave it out. In our tests on six compounds, our DFT code and VASP differed by 0.01 eV per atom on average in the coupling's effect on the formation energy.", "The hull is built from a list of measured and predicted phases of these elements, in the same method. Most of those were relaxed by a learned potential and then loosely by DFT, which in a few left the potential's cell as it was.", "A label such as I1 counts that element's sites, in the structure's order.", "The formation energy is relative to bcc Ba, fcc Ca, grey Sn and solid I₂.", "Our list of phases has no other structure of this formula, so none was compared.", "The gap of a halide in r²SCAN+rVV10 is typically 25 to 35% too narrow, by our tests.", "With spin–orbit coupling a gap in r²SCAN+rVV10 is usually too narrow, so it needn't be nearer the real one than the gap without."], "values": {"formation_energy_eV_per_atom": -1.513, "energy_above_hull_meV_per_atom": 67, "cohesive_energy_eV_per_atom": 3.32, "band_gap_eV": 2.76, "gap_is_direct": true, "least_direct_gap_eV": 2.76, "density_g_per_cm3": 4.28, "volume_Å3_per_atom": 43.69, "magnetic_order": "none", "formation_energy_with_spin_orbit_eV_per_atom": -1.494, "band_gap_with_spin_orbit_eV": 2.63, "least_direct_gap_with_spin_orbit_eV": 2.63, "dimensions_of_bonding": 3, "is_polar": false, "nearest_neighbours_Å": {"Ca–I": 3.13, "Sn–I": 3.15, "Ba–I": 3.39}, "neighbours": {"Ba": "6 I (4 at 3.39 and 2 at 3.40 Å) [BaI₆ octahedron, angles 84 to 96°]", "Ca": "6 I (2 at 3.13, 2 at 3.14 and 2 at 3.15 Å) [CaI₆ octahedron, angles 79 to 97°]", "Sn": "6 I (4 at 3.15 and 2 at 3.23 Å) [SnI₆ octahedron]", "I1": "2 Ca at 3.14 Å and 1 Ba at 3.40 Å", "I2": "2 Ca at 3.15 Å and 1 Sn at 3.23 Å", "I3": "1 Ca at 3.13 Å, 1 Sn at 3.15 Å and 1 Ba at 3.39 Å"}, "lowest_mixture_of_other_formulas": [{"formula": "Ca2SnI6", "space_group": "P-31m", "share_of_atoms": 0.75, "formation_energy_eV_per_atom": -1.408, "structure_is_from": "Alexandria"}, {"formula": "BaI2", "space_group": "Pnma", "share_of_atoms": 0.25, "formation_energy_eV_per_atom": -2.096, "structure_is_from": "the Materials Project"}], "energy_above_that_mixture_meV_per_atom": 67}, "structure": {"cell": {"a": 7.23, "b": 9.431, "c": 7.69, "beta": 90.11}, "sites": [["Ba", "1a", 0, 0, 0], ["Ca", "2l", 0.5, 0.2571, 0.5], ["Sn", "1b", 0, 0.5, 0], ["I", "2m", 0.2626, 0, 0.6331], ["I", "2n", 0.2494, 0.5, 0.6524], ["I", "4o", 0.2642, 0.2672, 0.159]], "relaxed_in": "r²SCAN+rVV10", "before_relaxation": {"source": "a calculated one from the Alexandria database", "space_group": "P2/m", "cell": {"a": 7.379, "b": 9.647, "c": 7.794, "beta": 90.1}, "sites": [["Ba", "1a", 0, 0, 0], ["Ca", "2l", 0.5, 0.257, 0.5], ["Sn", "1b", 0, 0.5, 0], ["I", "2m", 0.2736, 0, 0.6396], ["I", "2n", 0.2601, 0.5, 0.6575], ["I", "4o", 0.2538, 0.2672, 0.1653]]}}, "notes_on_the_results": {"notes": ["Through its 6 I, Ba shares edges with 2 Sn, and corners with 8 Ca. Through its 6 I, Ca shares edges with 2 Ca, and corners with 4 Ba and 4 Sn. Through its 6 I, Sn shares edges with 2 Ba, and corners with 8 Ca.", "No moments survive from a start with parallel spins.", "The band gap is direct, at the zone-boundary point k = (0.5, 0.5, 0). Here k is in the reciprocal axes of the conventional cell."], "on_the_method": {"known_error": "On compounds with a large volume per atom in our tests, it missed measured formation enthalpies by 0.06 eV per atom and volumes by 1.7% on average. Its competing phases and elements may have used any of our builds. Put on one zero, their energies agreed within 0.13 meV per atom in nine of ten, but about one magnetic run in fifty ended in another state."}}, "run_times": {"relaxation_and_ground_state": ["The learned potential PET-MAD, first guess at the structure, which DFT may not use (12 atoms): 11 s on 4 vCPUs (AMD EPYC).", "Our DFT code, r²SCAN+rVV10 single point (12 atoms, 3×3×3 k-mesh, spin-polarised): 11 s on 16 vCPUs (Intel Xeon).", "Our DFT code, r²SCAN+rVV10 single point (12 atoms, 16 k-points): 18 s on 4 vCPUs (Intel Xeon).", "Our DFT code, r²SCAN+rVV10 relaxation, 2 runs (12 atoms): 16 s (72 k-points, 2 steps) and 21 s (3×3×3 k-mesh, 6 steps) on 16 vCPUs (Intel Xeon).", "Our DFT code, r²SCAN+rVV10 single point with band energies, 2 runs (12 atoms, 24 k-points): 12 s (bands at 22 k-points) and 24 s (bands at 57 k-points) on 16 vCPUs (Intel Xeon).", "Our DFT code, r²SCAN+rVV10 single point with band energies (12 atoms, 24 k-points, bands at 9 k-points): 24 s on 4 vCPUs (Intel Xeon).", "Our DFT code, r²SCAN+rVV10+SOC single point with band energies, 2 runs (12 atoms, 16 k-points): 22 s (bands at 12 k-points) and 33 s (with a search for the band edges over many further k-points) on 16 vCPUs (Intel Xeon).", "Together these used 41 vCPU-minutes."]}}